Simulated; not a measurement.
{"formula": "MoSeS", "space_group": "P6_3mc", "property": "point defect", "of": {"defect": "Se on Mo's site"}, "method": {"name": "HSE06 supercell at one k-point, with the atoms held where r²SCAN+rVV10 left them after a search in PBEsol, and corrected for its size", "program": "VASP 6.6.1, with our DFT code for the band gap and the permittivities, and pydefect 0.10.1 for the correction", "known_error": "This sort of defect wasn't checked systematically, but donors' levels deeper than 0.1 eV were 0.3 eV from measured ones on average, and anion vacancies' 0.5 eV."}, "notes": ["Charges from +2 to −2 were calculated, in a supercell of 54 atoms whose images lie 9.7 Å apart. There, at one mean-value k-point, away from Γ, VASP relaxed 18 defect structures with PBEsol, and then, with r²SCAN+rVV10, the best at each charge that the defect held. A relaxation stops, often at its first step in the second functional, once it is predicted to gain under 4 meV more in the first or 8 meV in the second, and that gain is counted. One that runs out of steps may have up to 50 meV left. The size correction (after Kumagai and Oba) uses a static permittivity of 6.4 to 15.8 by axis.", "Only the nearest neighbours are listed, so longer bonds may be left out."], "caution": "The crystal's structure or ground state is in some doubt; see the notes after the results.", "values": {"host_band_gap_eV": 1.36, "stable_charges": [0, -1], "transition_levels": [{"charges": "0/-1", "above_valence_band_eV": 0.73, "below_conduction_band_eV": 0.63}]}, "structure": {"cell": {"a": 3.238, "c": 12.733}, "sites": [["Mo", "2b", "1/3", "2/3", 0], ["Se", "2b", "1/3", "2/3", 0.367], ["S", "2b", "1/3", "2/3", 0.6195]], "relaxed_in": "r²SCAN+rVV10", "starting_structure": "a calculated one from the Open Quantum Materials Database"}, "ground_state": {"method": "r²SCAN+rVV10", "program": "our DFT code", "energy_above_hull_meV_per_atom": 6, "magnetic_order": "none"}, "notes_on_the_results": {"notes": ["VASP then ran HSE06 on five of the defect's structures and on the perfect cell, with the atoms held. Those are the states that were stable in r²SCAN or might become so, and the hybrid hasn't tested any other charge. The valence-band top is the perfect cell's highest level, moved by r²SCAN's step from its k-point to the true top, and the gap of 1.4 eV is HSE06's by our DFT code.", "As the Fermi level rises through the gap, the defect's charge goes from 0 to −1. (0/−1) lies 0.73 eV above the valence-band top and 0.63 eV below the conduction-band bottom. No positive state was found to be stable in the gap (though the crossing (+1/0) lies only 0.02 eV inside the valence band).", "Counting from the valence-band top, the study from r²SCAN+rVV10's energies, in the same gap, has (0/−1) at 0.71 eV; (−1/−2) at 1.27 eV.", "At a charge of 0, it has 2 S at 2.40 Å, 2 Se at 2.52 Å and 2 Mo at 2.74 Å, where Mo had 3 S at 2.41 Å and 3 Se at 2.52 Å (of which 1 Se is now 3.15 Å away and 1 S is now 2.96 Å away), and lies 0.7 Å off the site. At a charge of −1, with one unpaired electron and 66% of the atoms' spin on two Mo, it has 2 S at 2.39 Å, 2 Se at 2.52 Å and 2 Mo at 2.73 Å, where Mo had 3 S at 2.41 Å and 3 Se at 2.52 Å (of which 1 Se is now 3.18 Å away and 1 S is now 2.98 Å away), and lies 0.7 Å off the site.", "The remaining notes are on the crystal's structure and ground state.", "At its size, the gap in r²SCAN+rVV10 is typically 20 to 40% too narrow, by our tests, and can be under half the real one."]}, "run_times": {"this_property": ["Our DFT code, r²SCAN single point, 2 runs (6 atoms): 5 s (98 k-points) and 7 s (432 k-points) on 4 vCPUs (AMD EPYC).", "Our DFT code, r²SCAN single point with band energies, 4 runs (6 atoms): from 6 s (243 k-points, bands at 4 k-points) to 13 s (300 k-points, bands at 124 k-points) on 4 vCPUs (AMD EPYC), summing to 35 s.", "Our DFT code, HSE06 single point with band energies (6 atoms, 243 k-points, bands at 1 k-point): 30 s on 16 vCPUs (AMD EPYC).", "Our DFT code, HSE06 single point (6 atoms, 243 k-points): 23 s on 16 vCPUs (AMD EPYC).", "Our DFT code, r²SCAN DFPT Γ-point phonons, permittivity and Born charges with their ground state (6 atoms, 243 k-points, further k-points of its own for the field's response): 23 s on 16 vCPUs (AMD EPYC).", "pydefect, finite-size charge corrections, 20 runs: 2 to 3 s each on 4 vCPUs, summing to 54 s.", "Its runs, timed or not, include those on the perfect crystal, and the semilocal search for the defect's structures."]}}